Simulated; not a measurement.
{"material": "amorphous SiO₂/largely crystalline HfO₂ with an oxide layer of 75% Ba and 25% Nb", "family": "dipole layers between amorphous silica and largely crystalline hafnia", "design": {"dopant": "Nb", "codopant": "Ba", "share": 75}, "added_cations_1e14_per_cm2": {"Ba": 5.44, "Nb": 1.81}, "method": "Learned potentials made this structure. NEP89 quenched the two films, and PET-MAD relaxed them, and then, with every mass set to 25 u, melted the middle of the stack at 5000 K, held it at 3200 K for 4.5 ps, cooled it to 1400 K in 9 ps and then to 100 K, and relaxed it. r²SCAN at 500 eV (PAW, Γ point, dipole correction) then relaxed it for up to 12 steps, towards 0.12 eV/Å. Atoms tagged 0 stayed where the potentials put them, and those tagged 2 moved as one body. The undoped stacks' and crystalline oxides' values were calculated beforehand in the DFT code, with the same PAW files. A threshold shift is the vacuum step of a blank, which is the same stack with a layer of HfO₂, less this stack's.", "check_against_measurements": "This method missed its check: for six elements, differences between mean shifts were 0.32 V off, where 0.25 was allowed and predicting no change gives 0.44. That supports a large change's direction, and not its size. The other quantities are unchecked. No measured shift was compared for Ba. No measured shift was compared for Nb.", "limits": "There is no silicon channel, gate metal or fixed charge, and the layer was put at the interface by hand. The potentials have no explicit long-range electrostatics. PET-MAD's energies favour large dipoles more than r²SCAN's do, so it probably exaggerates differences between layers. The slab's free faces can set its gap. The melt's height is fixed by an assumed volume for each oxide, which the added thickness mostly repeats.", "note": "This is one small glass. Its step scatters from glass to glass by 0.6 to 1.2 V, depending on the layer, so only the mean of many is a prediction. A state's shares are as the DFT code divides it among the atoms, and another division would give other shares.", "zero_of_the_shifts": "The blank only adds HfO₂ to HfO₂, which should shift nothing, yet its vacuum step lies 0.26 ± 0.05 V from that of the stack with no layer, for an unknown cause. So the zero of these shifts is unsure by about that much, and those from the blank were mostly more negative than the measured ones.", "threshold_shift_of_all_cells_V": {"mean": -1.18, "standard_error": 0.075, "cells": 127, "mean_from_the_stack_with_no_layer": -0.92}, "r2SCAN": {"vacuum_step_hafnia_less_silica_eV": -2.452, "slab_gap_eV": 1.877, "highest_filled_state_shares": {"O": 0.95, "Si": 0.03, "Hf": 0.0, "Nb": 0.0, "Ba": 0.01}, "lowest_empty_state_shares": {"O": 0.38, "Si": 0.0, "Hf": 0.1, "Nb": 0.51, "Ba": 0.01}, "threshold_shift_V": 0.859, "largest_force_left_eV_per_angstrom": 0.1, "dopants": {"Ba": {"effective_coordination_number": 4.91, "oxygen_bond_angstrom": 2.651, "share_of_its_oxygens_on_Si": 0.36, "share_of_its_oxygens_on_Hf": 0.64}, "Nb": {"effective_coordination_number": 4.74, "oxygen_bond_angstrom": 1.916, "share_of_its_oxygens_on_Si": 0.11, "share_of_its_oxygens_on_Hf": 0.67}}, "Si_O_Si_bridges": 45, "oxygens_on_one_Si": 7, "O_O_bonds": 0}, "structure_from_the_learned_potentials": {"cell_angstrom": [10.5, 10.5, 30.0], "elements": "O O O Si O O Si O O Si Si Si O O Si Si O Si O Si O Si Si Si O O Si O Si O O O Si Si O O Si O O Si O O Si O O O O O O O O O O Si O Si Si O O Si O O O O O O O O Si O O O O O O O Hf Hf Hf Hf Hf Hf O Hf O Hf O O O O Hf O Hf O O O Hf O O Hf O O O O O O Hf Hf O O O O Hf Hf O O O O O O O O O O Hf O O O O O Hf Hf Hf Hf O Hf O Hf O O O O O Hf O Nb O Ba O O O Ba O O Ba Nb O O Ba Ba Ba O O", "tags": "1001000010000011101111011111001000101000010000101111001100011000011101012112222121111112122211222211221111112121212121112122212122112222121212211111111111111111111", "positions_angstrom": [[1.109, 0.171, 12.965], [1.394, 6.51, 7.56], [8.62, 4.161, 5.303], [0.715, 7.01, 11.18], [8.257, 10.079, 8.842], [5.277, 7.773, 5.775], [3.845, 8.242, 6.342], [9.301, 0.424, 6.741], [5.027, 8.404, 10.294], [4.896, 7.31, 9.053], [1.675, 0.043, 8.928], [8.517, 4.153, 8.431], [9.757, 8.275, 7.474], [2.667, 0.768, 7.891], [7.434, 9.682, 13.086], [6.267, 1.871, 11.594], [4.775, 1.873, 12.179], [6.628, 7.547, 6.628], [4.279, 5.999, 9.776], [1.975, 9.838, 11.879], [3.846, 2.391, 9.854], [8.609, 6.841, 12.807], [4.367, 3.67, 6.346], [4.735, 8.451, 11.899], [6.999, 0.486, 12.059], [9.566, 3.57, 11.808], [8.176, 4.255, 11.494], [10.143, 6.508, 12.271], [2.022, 5.938, 6.178], [6.277, 7.185, 8.195], [0.322, 8.676, 14.369], [3.202, 4.806, 6.211], [3.911, 0.792, 6.881], [8.727, 9.536, 7.392], [6.355, 2.079, 9.942], [3.847, 7.892, 7.946], [10.439, 10.209, 14.046], [3.892, 2.138, 5.923], [4.679, 3.568, 7.935], [0.535, 7.675, 8.281], [0.061, 2.708, 6.472], [7.066, 3.188, 12.063], [7.195, 4.681, 5.973], [7.486, 8.92, 6.561], [1.434, 8.998, 8.524], [0.747, 5.16, 5.461], [9.034, 10.496, 13.298], [3.81, 9.864, 6.1], [0.087, 7.025, 9.7], [8.206, 8.353, 12.411], [5.876, 8.918, 12.902], [2.14, 2.399, 11.922], [7.202, 4.192, 7.511], [10.064, 4.243, 6.122], [7.713, 5.675, 12.152], [3.628, 5.793, 11.258], [5.148, 2.332, 8.863], [7.341, 6.294, 5.912], [0.371, 0.977, 8.727], [3.575, 2.709, 11.416], [2.051, 0.134, 10.476], [2.702, 7.331, 5.588], [9.688, 4.899, 7.574], [8.979, 2.593, 8.547], [5.714, 4.137, 5.495], [1.999, 6.003, 11.267], [3.917, 4.309, 11.761], [8.103, 4.63, 9.89], [9.943, 1.676, 7.596], [1.131, 8.509, 11.542], [5.21, 1.019, 7.877], [3.454, 9.395, 12.344], [9.974, 0.835, 24.697], [1.127, 9.139, 19.015], [6.678, 0.492, 17.199], [1.224, 3.228, 22.681], [2.977, 4.645, 23.163], [1.224, 1.983, 24.269], [8.23, 7.227, 24.272], [1.54, 5.278, 16.873], [6.476, 4.646, 23.162], [8.344, 3.037, 20.575], [6.494, 9.39, 20.949], [10.211, 7.138, 15.507], [1.2, 5.91, 14.968], [1.145, 0.431, 20.072], [9.29, 8.709, 16.607], [8.236, 8.477, 22.69], [1.327, 6.373, 19.243], [1.226, 5.756, 22.882], [9.977, 9.891, 23.175], [1.228, 8.477, 22.689], [1.226, 3.436, 20.502], [9.943, 7.129, 20.815], [9.98, 8.524, 24.652], [2.976, 8.526, 24.645], [8.226, 1.98, 24.267], [2.974, 3.278, 24.637], [8.612, 6.621, 14.406], [3.395, 5.855, 19.346], [9.975, 3.276, 24.643], [4.725, 0.507, 22.878], [1.649, 3.482, 16.1], [9.962, 5.733, 17.134], [8.12, 6.859, 19.255], [4.494, 4.202, 18.927], [4.55, 8.547, 20.555], [1.24, 7.964, 20.62], [4.727, 5.76, 22.874], [3.057, 7.176, 20.922], [6.473, 3.277, 24.633], [2.589, 1.941, 20.266], [2.974, 9.894, 23.171], [8.417, 8.477, 20.443], [2.98, 6.083, 24.691], [6.482, 3.953, 20.98], [8.228, 0.503, 22.883], [3.006, 4.464, 21.004], [1.331, 7.717, 16.726], [8.521, 4.042, 18.864], [2.975, 0.837, 24.694], [10.092, 9.71, 21.012], [1.223, 0.505, 22.884], [4.723, 3.233, 22.679], [6.475, 9.894, 23.171], [7.93, 9.467, 18.728], [6.477, 6.083, 24.69], [0.989, 0.927, 18.133], [8.231, 3.228, 22.681], [8.228, 5.756, 22.879], [0.972, 9.664, 16.949], [4.65, 3.109, 20.534], [4.724, 1.983, 24.263], [4.729, 7.23, 24.269], [9.976, 6.081, 24.695], [9.977, 4.643, 23.167], [1.018, 4.03, 18.644], [1.227, 7.228, 24.273], [5.059, 6.956, 19.47], [6.478, 8.525, 24.643], [2.759, 9.729, 21.022], [4.727, 8.482, 22.687], [6.473, 0.837, 24.691], [9.784, 5.708, 19.22], [3.388, 5.921, 17.304], [6.39, 0.223, 19.085], [7.607, 1.303, 20.115], [3.34, 1.843, 17.285], [5.193, 1.711, 19.289], [6.315, 7.934, 16.655], [10.307, 1.962, 20.439], [6.496, 5.594, 17.802], [9.959, 4.487, 21.012], [2.738, 10.082, 16.31], [9.315, 0.93, 10.801], [7.488, 9.28, 16.563], [7.245, 9.736, 14.753], [4.81, 9.681, 18.948], [9.89, 2.514, 17.018], [0.976, 3.904, 13.348], [3.628, 7.974, 15.385], [4.246, 6.912, 12.287], [0.037, 0.488, 15.476]]}, "structure_after_r2SCAN": {"cell_angstrom": [10.5, 10.5, 30.0], "elements": "O O O Si O O Si O O Si Si Si O O Si Si O Si O Si O Si Si Si O O Si O Si O O O Si Si O O Si O O Si O O Si O O O O O O O O O O Si O Si Si O O Si O O O O O O O O Si O O O O O O O Hf Hf Hf Hf Hf Hf O Hf O Hf O O O O Hf O Hf O O O Hf O O Hf O O O O O O Hf Hf O O O O Hf Hf O O O O O O O O O O Hf O O O O O Hf Hf Hf Hf O Hf O Hf O O O O O Hf O Nb O Ba O O O Ba O O Ba Nb O O Ba Ba Ba O O", "tags": "1001000010000011101111011111001000101000010000101111001100011000011101012112222121111112122211222211221111112121212121112122212122112222121212211111111111111111111", "positions_angstrom": [[1.126, 0.169, 12.965], [1.394, 6.51, 7.56], [8.62, 4.161, 5.303], [0.718, 7.002, 11.181], [8.257, 10.079, 8.842], [5.277, 7.773, 5.775], [3.845, 8.242, 6.342], [9.301, 0.424, 6.741], [5.023, 8.407, 10.289], [4.896, 7.31, 9.053], [1.675, 0.043, 8.928], [8.517, 4.153, 8.431], [9.757, 8.275, 7.474], [2.667, 0.768, 7.891], [7.434, 9.678, 13.062], [6.262, 1.876, 11.593], [4.777, 1.888, 12.198], [6.628, 7.547, 6.628], [4.27, 6.004, 9.778], [1.984, 9.841, 11.875], [3.854, 2.4, 9.87], [8.6, 6.843, 12.793], [4.367, 3.67, 6.346], [4.731, 8.458, 11.891], [6.98, 0.494, 12.075], [9.537, 3.553, 11.824], [8.161, 4.254, 11.492], [10.135, 6.509, 12.267], [2.022, 5.938, 6.178], [6.277, 7.185, 8.195], [0.335, 8.693, 14.383], [3.202, 4.806, 6.211], [3.911, 0.792, 6.881], [8.727, 9.536, 7.392], [6.356, 2.071, 9.943], [3.847, 7.892, 7.946], [10.443, 10.218, 14.025], [3.892, 2.138, 5.923], [4.679, 3.568, 7.935], [0.535, 7.675, 8.281], [0.061, 2.708, 6.472], [7.032, 3.207, 12.063], [7.195, 4.681, 5.973], [7.486, 8.92, 6.561], [1.434, 8.998, 8.524], [0.747, 5.16, 5.461], [9.051, 10.465, 13.243], [3.81, 9.864, 6.1], [0.089, 7.034, 9.705], [8.198, 8.347, 12.383], [5.88, 8.902, 12.893], [2.164, 2.419, 11.961], [7.202, 4.192, 7.511], [10.064, 4.243, 6.122], [7.698, 5.674, 12.155], [3.617, 5.795, 11.255], [5.148, 2.332, 8.863], [7.341, 6.294, 5.912], [0.371, 0.977, 8.727], [3.586, 2.729, 11.43], [2.05, 0.137, 10.476], [2.702, 7.331, 5.588], [9.688, 4.899, 7.574], [8.979, 2.593, 8.547], [5.714, 4.137, 5.495], [1.987, 5.975, 11.268], [3.946, 4.325, 11.775], [8.107, 4.635, 9.892], [9.943, 1.676, 7.596], [1.172, 8.486, 11.562], [5.21, 1.019, 7.877], [3.474, 9.428, 12.334], [9.933, 0.813, 24.685], [1.121, 9.144, 18.988], [6.674, 0.505, 17.188], [1.184, 3.206, 22.669], [2.936, 4.623, 23.151], [1.183, 1.961, 24.257], [8.189, 7.205, 24.26], [1.509, 5.295, 16.884], [6.436, 4.624, 23.15], [8.298, 3.034, 20.559], [6.453, 9.404, 20.946], [10.193, 7.151, 15.498], [1.178, 5.911, 14.976], [1.123, 0.443, 20.03], [9.279, 8.733, 16.594], [8.195, 8.455, 22.678], [1.303, 6.371, 19.234], [1.185, 5.734, 22.87], [9.936, 9.87, 23.163], [1.187, 8.455, 22.677], [1.184, 3.442, 20.491], [9.914, 7.13, 20.791], [9.939, 8.502, 24.64], [2.935, 8.504, 24.633], [8.185, 1.958, 24.255], [2.933, 3.256, 24.626], [8.595, 6.64, 14.396], [3.375, 5.871, 19.351], [9.934, 3.254, 24.631], [4.684, 0.485, 22.866], [1.626, 3.492, 16.122], [9.927, 5.767, 17.134], [8.064, 6.841, 19.277], [4.471, 4.22, 18.932], [4.515, 8.565, 20.538], [1.204, 7.972, 20.594], [4.687, 5.738, 22.862], [3.024, 7.195, 20.912], [6.432, 3.255, 24.621], [2.558, 1.953, 20.253], [2.933, 9.872, 23.159], [8.377, 8.467, 20.432], [2.94, 6.061, 24.679], [6.44, 3.933, 20.983], [8.187, 0.482, 22.871], [2.962, 4.471, 20.995], [1.31, 7.712, 16.73], [8.474, 4.043, 18.857], [2.934, 0.815, 24.682], [10.068, 9.698, 20.99], [1.182, 0.483, 22.872], [4.682, 3.212, 22.667], [6.434, 9.873, 23.159], [7.894, 9.448, 18.714], [6.436, 6.062, 24.678], [0.996, 0.941, 18.095], [8.19, 3.206, 22.669], [8.187, 5.735, 22.867], [0.966, 9.667, 16.92], [4.6, 3.095, 20.508], [4.683, 1.961, 24.251], [4.688, 7.208, 24.257], [9.935, 6.06, 24.683], [9.936, 4.621, 23.155], [0.91, 4.05, 18.65], [1.186, 7.206, 24.261], [5.037, 6.972, 19.471], [6.438, 8.504, 24.631], [2.722, 9.739, 21.013], [4.686, 8.46, 22.675], [6.432, 0.815, 24.679], [9.748, 5.704, 19.217], [3.364, 5.923, 17.306], [6.371, 0.228, 19.067], [7.589, 1.29, 20.107], [3.36, 1.826, 17.152], [5.179, 1.726, 19.256], [6.303, 7.952, 16.616], [10.276, 1.959, 20.414], [6.458, 5.607, 17.781], [9.915, 4.48, 21.013], [2.726, 10.059, 16.276], [9.26, 0.88, 10.743], [7.476, 9.3, 16.531], [7.256, 9.774, 14.729], [4.775, 9.701, 18.936], [9.858, 2.536, 17.022], [0.934, 3.894, 13.356], [3.606, 7.93, 15.36], [4.216, 6.929, 12.282], [0.024, 0.511, 15.446]]}, "run_times": ["melt and quench of 2 cells with the learned potential PET-MAD, 64 runs (163 atoms): 2,901 to 10,385 s each on 4 vCPUs (AMD EPYC, Intel Xeon).", "r²SCAN relaxation, 127 runs (163 atoms): 127 to 1,508 s each on 16 vCPUs (AMD EPYC, Intel Xeon).", "HSE06 single point, 4 runs (163 atoms): 476 to 915 s each on 16 vCPUs (AMD EPYC, Intel Xeon)."]}